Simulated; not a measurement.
{"formula": "CsBrF", "space_group": "I4/mmm", "property": "surface energy and band edges", "of": {"face": "(1 0 1)", "termination": "Cs, with F at 0.61 Å beneath it as cut"}, "method": {"name": "r²SCAN+rVV10 on a slab, with HSE06 for the band edges that are marked so", "program": "dft", "known_error": "In our tests on ten faces, ionisation energies were on average 0.4 eV off in HSE06 and 0.8 in r²SCAN, and up to 1.1 and 1.7 too low (MgO), and seven faces' affinities 0.3 and 0.4 eV off on average, and up to 0.9 and 1.2; the surface energy is untested."}, "notes": ["The band edges are the crystal's own, and leave out the face's states in the gap.", "The cut breaks 9.3 Cs–Br (3.71 Å) and 9.3 Cs–F (3.01 Å) bonds per nm², for the two new faces together.", "The slab is bare and stoichiometric. A learned potential (PET-OMat) chose its cut and starting positions, from which r²SCAN+rVV10 relaxed it, with its middle held. A reconstruction may have been missed.", "The remaining notes are on the crystal's structure and ground state.", "The gap of a halide in r²SCAN+rVV10 is typically 25 to 35% too narrow, by our tests."], "structure": {"cell": {"a": 4.238, "c": 19.89}, "sites": [["Cs", "4e", 0, 0, 0.1697], ["Br", "4e", 0, 0, 0.44], ["F", "4e", 0, 0, 0.3158]], "relaxed_in": "r²SCAN+rVV10", "starting_structure": "a calculated one from the Materials Project", "slab": {"atoms": 36, "thickness_A": 24.9, "surface_cell": {"a": 4.24, "b": 10.39, "gamma": 101.8}}}, "values": {"surface_energy_J_per_m2": 0.29, "ionisation_energy_eV": 5.62, "electron_affinity_eV": 2.75, "ionisation_energy_hse06_eV": 6.24, "electron_affinity_hse06_eV": 2.39, "gap_at_face_eV": 2.58, "filled_surface_states_above_valence_top_eV": 0.28, "tensile_surface_stress_averaged_over_directions_N_per_m": 0.0, "outer_atoms_move_out_from_slab_middle_A": {"Cs": -0.23}}, "ground_state": {"method": "r²SCAN+rVV10", "program": "dft", "energy_above_hull_meV_per_atom": 0, "magnetic_order": "none"}, "run_times": {"this_property": ["The learned potential PET-OMat, first guess at the structure, which DFT may not use (6 atoms): 7 s on 4 vCPUs (AMD EPYC).", "The learned potential PET-OMat, screening and relaxations of candidate slabs, 3 runs (at most 128 atoms): from 24 s (1 face) to 3.7 min (12 faces) on 16 vCPUs (AMD EPYC), summing to 4.8 min.", "r²SCAN+rVV10 relaxation in a fixed cell, 5 runs (cell with vacuum): from 9 s (18 atoms, 16 k-points, 2 steps) to 40 s (36 atoms, 8 k-points, 5 steps) on 16 vCPUs (AMD EPYC), summing to 1.8 min.", "r²SCAN+rVV10 relaxation in a fixed cell (12 atoms, 16 k-points, cell with vacuum, 4 steps): 21 s on 4 vCPUs (AMD EPYC).", "r²SCAN+rVV10 single point, 8 runs: from 7 s (6 atoms, 75 k-points) to 44 s (30 atoms, 8 k-points, cell with vacuum) on 4 vCPUs (AMD EPYC), summing to 2.2 min.", "r²SCAN+rVV10 single point, 4 runs (cell with vacuum): from 10 s (30 atoms, 9 k-points) to 20 s (36 atoms, 10 k-points) on 16 vCPUs (AMD EPYC), summing to 58 s.", "r²SCAN+rVV10 single point with band energies, 3 runs (cell with vacuum): from 13 s (18 atoms, 25 k-points, bands at 23 k-points) to 40 s (36 atoms, 10 k-points, bands at 24 k-points) on 16 vCPUs (AMD EPYC), summing to 84 s.", "r²SCAN+rVV10 single point with band energies, 2 runs (6 atoms, bands at 1 k-point): 5 s (75 k-points) and 6 s (64 k-points) on 4 vCPUs (AMD EPYC).", "HSE06 single point with band energies (6 atoms, 64 k-points, bands at 2 k-points): 11 s on 16 vCPUs (AMD EPYC).", "HSE06 single point, 3 runs (9 k-points, cell with vacuum): from 9 s (12 atoms) to 49 s (30 atoms) on 16 vCPUs (AMD EPYC), summing to 96 s.", "Together these used 3.0 vCPU-hours.", "These runs were for 3 cuts of its faces together."]}}